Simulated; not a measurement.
{"formula": "Cd2OTe", "space_group": "I-42d", "property": "lattice thermal conductivity", "of": {"temperature_K": 300}, "method": {"name": "the phonons' Boltzmann equation with three-phonon, four-phonon and isotope scattering but none by electrons, and wave-like tunnelling between branches, on forces from r²SCAN", "program": "The DFT code, phono3py 4.13 and FourPhonon 1.3, with our own scripts for the force constants", "known_error": "In our test of r²SCAN near 300 K on 44 crystals that are bonded in three dimensions, it lay typically 13% above single crystals' measured values and 50% above polycrystals', and one in ten was off by a factor of 2. None of those was a metal or a magnet, or held hydrogen."}, "notes": ["The crystal is taken as perfectly ordered, and any mixing of its elements on one kind of site, as in a solid solution, would usually lower the conductivity, and greatly if their masses differ widely.", "The conductivity is a mean over directions, for the perfect lattice as it is at 0 K, whether or not that survives to this temperature.", "The force constants were fitted to the forces in 140 randomly displaced supercells, without the long-range forces of Born charges, which need a gap.", "In r²SCAN the crystal has no gap, or one of under 0.1 eV. Heat that electrons carry, which is most of a good metal's, is left out, and so is their scattering of phonons. In our test, InAs, InSb and black phosphorus, whose calculated gaps are under 0.1 eV, came within 13% of their measured conductivities. Cu, TiC and θ-TaN came within 15% of the lattice's part in published calculations that have that scattering, but W was 4 times as high. Al was about 2 to 3.5 times as high as published even without it. TiN, HfN, TaC and NbC, which were checked for their high values, were 4 to 9 times as high as published lattice parts.", "The strongest bonds set the cubic forces' share, which says little of a loosely held atom.", "The carriers' medians are weighted by the heat that each mode carries, and that of the free path needn't be the product of the other two. These medians follow whichever modes still carry the heat, so more scattering can raise them.", "Branches are counted from the lowest at each wavevector.", "The phonons' mesh has 1,210 wavevectors, and a listed mode's share of the heat is that of all its equivalent wavevectors together. The modes nearest Γ also stand for the longer waves that the mesh misses, so their shares, and those of the lowest frequencies, depend on the mesh. The four-phonon rates are sampled at random, so the lifetime and share of a mode that is scattered mostly that way can be far off.", "Tunnelling between branches is in the conductivity, and is left out of the shares of the heat and of the medians.", "The grains' walls are taken to scatter every phonon. The values by axis within one grain have the bulk crystal's tunnelling.", "The heat capacity and the diffusivity too are the vibrations' alone.", "The supercells' electrons are smeared by 0.2 eV, which weakens any anomaly that comes from the Fermi surface.", "Wavevectors q are in the reciprocal axes of the conventional cell.", "The values leave out spin–orbit coupling.", "The remaining notes are on the crystal's structure and ground state.", "The gap of an oxide of Zn, Cd, In or tetravalent Sn in r²SCAN is often half the real one."], "values": {"conductivity_W_per_m_K": 2.4, "conductivity_by_axis_W_per_m_K": {"a": 2.4, "b": 2.4, "c": 2.3}, "isotopically_pure_conductivity_W_per_m_K": 2.4, "conductivity_in_100_nm_grains_W_per_m_K": 1.5, "conductivity_by_axis_within_one_100_nm_grain_W_per_m_K": {"a": 1.5, "b": 1.5, "c": 1.4}, "frequency_below_which_heat_is_carried_in_100_nm_grains_cm-1": {"50%": 35, "90%": 101}, "percent_of_heat_by_the_lowest_three_branches_in_100_nm_grains": 60, "lattice_thermal_diffusivity_mm2_per_s": 1.5, "isochoric_heat_capacity_MJ_per_m3_K": 1.61, "heat_carriers": {"median_free_path_nm": 47, "median_speed_km_per_s": 1.5, "median_lifetime_ps": 28, "percent_of_heat_capacity_that_carries_half_the_heat": 0.76}, "frequency_below_which_heat_is_carried_cm-1": {"50%": 26, "90%": 82}, "percent_of_heat_by_frequency_cm-1": {"0 to 20": 36, "20 to 40": 36, "40 to 60": 14, "60 to 80": 3, "80 to 100": 5, "100 to 120": 2, "over 120": 4}, "percent_of_heat_by_branch": {"1": 22, "2": 28, "3": 24, "4": 5, "5": 5, "6": 3, "7 to 24": 13}, "modes_that_carry_the_most_heat": [{"branch": 3, "at": "q = (1/11, 0, 0)", "equivalent_wavevectors": 4, "frequency_cm-1": 18, "speed_km_per_s": 3.4, "lifetime_ps": 94, "percent_of_heat": 5.8}, {"branch": 2, "at": "q = (1/11, 0, 0)", "equivalent_wavevectors": 4, "frequency_cm-1": 11, "speed_km_per_s": 2.0, "lifetime_ps": 220, "percent_of_heat": 4.7}, {"branch": 3, "at": "q = (1/11, 0, 1/5)", "equivalent_wavevectors": 8, "frequency_cm-1": 29, "speed_km_per_s": 3.3, "lifetime_ps": 39, "percent_of_heat": 4.4}, {"branch": 1, "at": "q = (1/11, 0, 0)", "equivalent_wavevectors": 4, "frequency_cm-1": 8, "speed_km_per_s": 1.4, "lifetime_ps": 280, "percent_of_heat": 3.1}, {"branch": 2, "at": "q = (1/11, 0, 1/5)", "equivalent_wavevectors": 8, "frequency_cm-1": 14, "speed_km_per_s": 1.8, "lifetime_ps": 85, "percent_of_heat": 2.7}, {"branch": 3, "at": "q = (1/11, 1/11, 0)", "equivalent_wavevectors": 4, "frequency_cm-1": 26, "speed_km_per_s": 3.3, "lifetime_ps": 50, "percent_of_heat": 2.6}, {"branch": 3, "at": "q = (0, 0, 1/5)", "equivalent_wavevectors": 2, "frequency_cm-1": 20, "speed_km_per_s": 3.4, "lifetime_ps": 68, "percent_of_heat": 2.5}, {"branch": 2, "at": "q = (1/11, 1/11, 0)", "equivalent_wavevectors": 4, "frequency_cm-1": 15, "speed_km_per_s": 2.0, "lifetime_ps": 110, "percent_of_heat": 2.0}], "heat_capacity_weighted_anharmonic_linewidth_percent_of_frequency": 2.1, "cubic_forces_at_classical_thermal_displacements_percent_of_harmonic": 26, "four_phonon_percent_of_heat_carrying_phonons_scattering": 17, "tunnelling_percent_of_conductivity": 4}, "structure": {"cell": {"a": 5.796, "c": 11.328}, "sites": [["Cd", "8d", 0.1557, 0.25, 0.125], ["O", "4a", 0, 0, 0], ["Te", "4b", 0, 0, 0.5]], "relaxed_in": "r²SCAN", "starting_structure": "a calculated one from the Alexandria database"}, "ground_state": {"method": "r²SCAN", "program": "dft", "energy_above_hull_meV_per_atom": 125, "magnetic_order": "none"}, "notes_on_the_results": {"notes": ["The conductivity would be 21% higher without four-phonon scattering, and 1% lower in the relaxation-time approximation.", "Our own correction for the longest sound waves, which phono3py's mesh samples poorly, gives 14% of the conductivity.", "Tunnelling isn't calculated again for the mean values without four-phonon scattering, with one isotope of each element and in grains, but is held at 0.09 W/(m K).", "By the fitted force constants, the lowest optical mode at Γ is 42 cm⁻¹, with 74% of its kinetic energy on Cd and 26% on Te; and the lowest mode of the waves that double the cell, at the zone-boundary point q = (0, 0, 1), is 27 cm⁻¹, moving the atoms mostly perpendicular to c, with 65% of its kinetic energy on Cd and 34% on Te. Under 40 cm⁻¹ the fit can be off by tens of cm⁻¹, and can hide a weak instability.", "A separate calculation of its harmonic spectrum, by frozen waves, found no imaginary mode at its own wavevectors."]}, "run_times": {"this_property": ["Drawing of randomly displaced supercells: 2 s on 4 vCPUs (AMD EPYC).", "r²SCAN single point, 144 runs: from 14 s (24 atoms, 32 k-points) to 1.9 min (40 atoms, 60 k-points) on 16 vCPUs, summing to 83 min.", "phono3py and FourPhonon, phonon Boltzmann transport with three-phonon scattering and randomly sampled four-phonon processes, after a fit of force constants to given forces (8 atoms, 1,210 three-phonon q-points): 2.1 min on 16 vCPUs (AMD EPYC).", "Together these used 23 vCPU-hours."]}}